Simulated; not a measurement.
{"formula": "AgBr", "space_group": "Fm-3m", "property": "elastic stiffness", "method": {"name": "r²SCAN, from the stresses under strains of about 1% with the atoms relaxed, at 0 K", "program": "dft", "known_error": "In our tests of r²SCAN on semiconductors and insulators without moments, the bulk modulus was typically 6% from the measured one (167 crystals), and the shear modulus 4%, mostly too high (57)."}, "notes": ["The constants are the independent ones, in Voigt's notation.", "The first three moduli are a polycrystal's, as Hill's means of Reuss's and Voigt's bounds, and they give the sound speeds and the Debye temperature. The hydrostatic bulk modulus is a single crystal's, in the limit of zero pressure. The minimum conductivity is Cahill's estimate of what vibrations alone would carry in the same solid fully disordered, at high temperature, and isn't the crystal's.", "An elastically stable crystal can still have unstable vibrations.", "The remaining notes are on the crystal's structure and ground state.", "r²SCAN puts Cu's and Ag's filled d levels too high, so such a compound's gap is typically 1 to 2 eV too narrow, and can close."], "structure": {"cell": {"a": 5.786}, "sites": [["Ag", "4a", 0, 0, 0], ["Br", "4b", 0.5, 0.5, 0.5]], "relaxed_in": "r²SCAN", "starting_structure": "a measured one from the Crystallography Open Database"}, "values": {"bulk_modulus_GPa": 45.4, "shear_modulus_GPa": 10.1, "young_modulus_GPa": 28.2, "poisson_ratio": 0.4, "elastically_stable": true, "elastic_constants_GPa": {"C11": 66.1, "C12": 35.0, "C44": 7.5}, "density_g_per_cm3": 6.44, "hydrostatic_bulk_modulus_GPa": 45.4, "bulk_modulus_bounds_GPa": [45.4, 45.4], "shear_modulus_bounds_GPa": [9.5, 10.7], "universal_anisotropy_index": 0.65, "bulk_over_shear_modulus": 4.49, "young_moduli_along_x_y_z_GPa": [41.9, 41.9, 41.9], "linear_compressibilities_along_x_y_z_per_TPa": [7.35, 7.35, 7.35], "longitudinal_sound_speed_km_per_s": 3.02, "transverse_sound_speed_km_per_s": 1.25, "mean_sound_speed_km_per_s": 1.42, "debye_temperature_K": 146, "minimum_lattice_thermal_conductivity_W_per_m_K": 0.37}, "measured": ["The measured bulk modulus is 40.5 GPa, at 300 K (quoted by Jochym and Parlinski, arXiv:1301.6254, 2013).", "The measured elastic constants are C₁₁ = 56.1 GPa, C₁₂ = 32.7 GPa and C₄₄ = 7.2 GPa, at 300 K (quoted by Jochym and Parlinski, arXiv:1301.6254, 2013).", "Crystals usually soften as they warm, so a modulus that is measured at room temperature tends to lie below the true one at 0 K.", "Measured: C11 56.3 GPa (cubic, single crystal, 298 K).", "Measured: C11 56.3 GPa (bromyrite, single crystal, 299 K).", "Measured: C11 56.3 GPa (rock-salt, single crystal, 300 K).", "Measured: C12 32.8 GPa (cubic, single crystal, 298 K).", "Measured: C12 32.8 GPa (rock salt, single crystal).", "Measured: C12 33 GPa (rock-salt, single crystal, 300 K).", "Measured: C44 7.25 GPa (cubic, single crystal, 298 K).", "Measured: C44 7.2 GPa (rock-salt, single crystal, 300 K).", "Measured: C44 7.25 GPa (single crystal).", "Measured: Debye temperature 140 K (calorimetric).", "Measured: Debye temperature 137 K (NaCl type, from elastic constants).", "Measured: Debye temperature 140 K (calorimetric, Debye fit near T = 0.3 theta).", "Measured: Poisson's ratio 0.399.", "Measured: Poisson's ratio 0.399 (rock salt, single crystal, 300 K, Hill average of measured single-crystal constants, ultrasonic pulse).", "Measured: Poisson's ratio 0.401 (isotropic-solid value).", "Measured: Young's modulus 25.3 GPa.", "Measured: Young's modulus 24.7 GPa.", "Measured: bulk modulus 40.5 GPa.", "Measured: bulk modulus 40.5 GPa (rock salt, single crystal, 300 K, adiabatic, from single-crystal elastic constants, ultrasonic pulse).", "Measured: bulk modulus 40.7 GPa (298 K, adiabatic).", "Measured: density 6.48 g/cm³ (298 K).", "Measured: density 6.32 g/cm³.", "Measured: longitudinal speed of sound 2.9 km/s.", "Measured: longitudinal speed of sound 3.06 km/s (low temperature, LA phonon velocity near zone centre).", "Measured: shear modulus 9 GPa (rocksalt).", "Measured: shear modulus 8.89 GPa (rock salt, 298 K, Hill average of single-crystal constants, ultrasonic pulse)."], "ground_state": {"method": "r²SCAN", "program": "dft", "energy_above_hull_meV_per_atom": 0, "magnetic_order": "none"}, "run_times": {"this_property": ["r²SCAN relaxation in a fixed cell for the elastic constants, 2 runs (2 atoms, 7×7×7 k-mesh, 1 step): 5 s each on 4 vCPUs (Intel Xeon)."]}}